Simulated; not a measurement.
{"formula": "RbPbBiO3", "space_group": "P2_1/m", "property": "refractive index and optical absorption", "method": {"name": "r²SCAN by independent particles, moved to HSE06's gap, without excitons, local fields, phonons or spin–orbit coupling", "program": "dft", "known_error": "In our tests on 54 crystals with direct gaps over 1.2 eV, it missed the refractive index measured below the gap by 3% on average, while Abbe numbers were about a quarter too high, and absorption near the edge was often only half the measured."}, "notes": ["If p, d or f levels of Pb and Bi form a band edge, spin–orbit coupling mixes them, which can brighten a weak or forbidden transition, though not one that parity forbids, and can shrink the spread between polarisations.", "The onsets share the error of HSE06's gap. In our tests on 150 semiconductors to which it gave 1 to 4 eV, HSE06 missed the measured gap by 0.3 eV on average, and was up to about 1 eV too narrow in ionic ones.", "Coordinates of k are in the reciprocal axes of the conventional cell.", "The remaining notes are on the crystal's structure and ground state.", "The gap in r²SCAN is typically 20 to 30% too narrow, by our tests.", "With spin–orbit coupling a gap in r²SCAN is usually too narrow, so it needn't be nearer the real one than the gap without."], "caution": "Some of these results are doubtful; see the notes after them.", "structure": {"cell": {"a": 6.241, "b": 3.524, "c": 11.265, "beta": 94.15}, "sites": [["Rb", "2e", 0.227, 0.25, 0.2441], ["Pb", "2e", 0.7723, 0.25, 0.4235], ["Bi", "2e", 0.2966, 0.25, 0.911], ["O", "2e", 0.0155, 0.25, 0.6087], ["O", "2e", 0.6849, 0.25, 0.2117], ["O", "2e", 0.6303, 0.25, 0.9354]], "relaxed_in": "r²SCAN", "starting_structure": "a calculated one from the Alexandria database"}, "values": {"refractive_index_at_long_wavelengths": 2.16, "electronic_permittivity": 4.68, "refractive_index_at_589_nm": 2.27, "refractive_index_at_589_nm_by_polarisation": {"at 14° from a": 2.2, "at 19° from c": 2.28, "along b": 2.34}, "birefringence_at_long_wavelengths": 0.138, "birefringence_at_589_nm": 0.136, "abbe_number": null, "onset_of_direct_absorption_at_1_per_μm_eV": 3.13, "onset_above_band_gap_eV": 0.7, "onset_of_direct_absorption_at_10_per_μm_eV": 3.94, "direct_absorption_at_589_nm_per_μm": 0, "efficiency_of_an_ideal_solar_cell_0.5_μm_thick_by_direct_absorption_percent": 2.5}, "ground_state": {"method": "r²SCAN", "program": "dft", "energy_above_hull_meV_per_atom": 34, "magnetic_order": "none"}, "notes_on_the_results": {"notes": ["Every transition is moved up by 0.63 eV, which makes the least direct gap 3.06 eV, as in HSE06. The band gap in HSE06 is 2.43 eV, and without phonons nothing is absorbed between the two.", "The transition across r²SCAN's least direct gap, at a point near k = (0.39, 0, −0.36), is weak: its Kane energy 2|p|²/m is 0.21 eV, as a mean over polarisations. The first transition at that point whose mean Kane energy is 1 eV or more lies 1.40 eV higher.", "Some polarisation reaches 1 per μm at 3.07 eV, and at 3.83 eV all of them do, a spread of 0.76 eV. The first polarisation lies at 17° from c and the last along b, 90° apart.", "Up to 10 eV, the mean ε₂, smoothed by 0.1 eV, has a peak of 6.8 at 5.0 eV.", "The mean index rises by 0.0967 from 656 to 486 nm, for an Abbe number of 13.2, which doesn't count, since with phonons the crystal would absorb some of that light across its indirect gap.", "Sunlight (AM1.5G) offers 7.2 mA/cm² above the band gap of 2.43 eV, of which a film 500 nm thick on a mirror, with no reflection at its front, absorbs 1.3 by direct transitions. With only the radiative loss of a perfect absorber with that gap, a film's efficiency would be 2.5%. With so indirect a gap a real film also absorbs with a phonon's help, as silicon does, and could be far more efficient.", "Spin–orbit coupling, which is left out, narrows the least direct gap by 0.14 eV, and may move the onsets by as much."]}, "run_times": {"this_property": ["HSE06 single point with band energies (12 atoms, 40 k-points, bands at 4 k-points): 16 s on 16 vCPUs (Intel Xeon).", "r²SCAN single point with independent-particle optics (12 atoms, 72 k-points, 104 bands, k·p interpolation between the k-points): 90 s on 4 vCPUs (Intel Xeon).", "r²SCAN single point with independent-particle optics (12 atoms, 72 k-points, 1 k-point for the optics, 20 empty bands): 25 s on 4 vCPUs (Intel Xeon).", "Together these used 12 vCPU-minutes."]}}